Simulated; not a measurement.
{"formula": "Cu3Al", "space_group": "Pmmn", "property": "electric field gradients and quadrupole couplings", "method": {"name": "r²SCAN", "program": "dft", "known_error": "In our tests on 74 crystals, 83 quadrupole couplings of various elements lay typically 10% from the measured ones, and within 25% four times in five, though small ones can be far off."}, "notes": ["The gradients are for atoms at rest. Vzz is the tensor's principal value of largest size. A coupling is the size of eQVzz/h, for the isotope's tabulated quadrupole moment Q (Stone, IAEA, INDC(NDS)-0833, 2021). A site's number counts its element's sites in the structure's order."], "caution": "Some of these results are doubtful; see the notes after them.", "structure": {"origin_choice": 2, "cell": {"a": 4.191, "b": 5.131, "c": 4.48}, "sites": [["Cu", "2a", 0.25, 0.25, 0.1666], ["Cu", "4e", 0.25, 0.0009, 0.6633], ["Al", "2b", 0.25, 0.75, 0.1639]], "relaxed_in": "r²SCAN", "starting_structure": "a calculated one from the Materials Project"}, "values": {"sites": {"Cu1": {"Vzz_1e21_V_per_m2": -1.55, "asymmetry": 0.64, "Vzz_axis": "along c", "isotope": "63Cu", "quadrupole_coupling_size_MHz": 8.22, "highest_NQR_line_MHz": 4.39}, "Cu2": {"Vzz_1e21_V_per_m2": -0.61, "asymmetry": 0.53, "Vzz_axis": "at 24° to its shortest bond (to Cu)", "isotope": "63Cu", "quadrupole_coupling_size_MHz": 3.25, "highest_NQR_line_MHz": 1.7}, "Al": {"Vzz_1e21_V_per_m2": -0.17, "asymmetry": 0.02, "isotope": "27Al", "quadrupole_coupling_size_MHz": 0.6, "highest_NQR_line_MHz": 0.18}}}, "ground_state": {"method": "r²SCAN", "program": "dft", "energy_above_hull_meV_per_atom": 0, "magnetic_order": "none"}, "notes_on_the_results": {"notes": ["At Cu2, a coarser mesh of k-points changes the gradient by 13%.", "By Löwdin's projections, Cu1's d orbitals hold 9.75 electrons, and dxy + dx²−y² − (dxz + dyz)/2 − dz² is −0.02, with z along the axis of Vzz; Cu2's d orbitals hold 9.75 electrons, and dxy + dx²−y² − (dxz + dyz)/2 − dz² is −0.01, with z along the axis of Vzz. These counts move charge from anions to cations, so they compare only between sites with like neighbours, and to about 0.03 electron. A positive imbalance makes Vzz more positive, but uneven p orbitals, which aren't counted, often outweigh it.", "At Al, a coarser mesh of k-points may change the gradient by up to a quarter, or by 0.04 × 10²¹ V/m² where it is small."]}, "run_times": {"this_property": ["r²SCAN single point with electric field gradients, 2 runs (8 atoms): 14 s (1,980 k-points) and 28 s (4,004 k-points) on 16 vCPUs (Intel Xeon).", "r²SCAN single point (8 atoms, 896 k-points): 31 s on 4 vCPUs (Intel Xeon).", "Together these used 13 vCPU-minutes."]}}